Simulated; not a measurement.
{"formula": "Ba3H5I", "space_group": "Cmcm", "property": "effective masses", "method": {"name": "r²SCAN without spin–orbit coupling or phonons, as the bare bands' conductivity masses, averaged over each edge's carriers at 300 K", "program": "The DFT code and BoltzTraP2 26.3.1", "known_error": "In our tests against HSE06 with spin–orbit coupling, r²SCAN's mean masses were 8% off for the electrons of 12 semiconductors and 13% off for the holes of nine, which were mostly too light."}, "notes": ["A carrier's mass is the harmonic mean over directions.", "The distance to the next band is the least at one k-point, among the states within 0.1 eV of the edge.", "Coordinates of k are in the reciprocal axes of the conventional cell.", "The remaining notes are on the crystal's structure and ground state.", "The gap in r²SCAN is typically 20 to 30% too narrow, by our tests."], "values": {"electron_mass_mₑ": 0.57, "electron_masses_by_direction_mₑ": {"along c": 0.54, "along b": 0.58, "along a": 0.58}, "electron_density_of_states_mass_mₑ": 0.88, "effective_density_of_conduction_states_at_300_K_per_cm3": 2.1e+19, "conduction_bottom_at": "near k = (0.3, 0.02, 0.01)", "distance_to_the_next_conduction_band_eV": 0.39, "hole_mass_mₑ": 1.2, "hole_masses_by_direction_mₑ": {"along a": 0.63, "along c": 1.4, "along b": 6.4}, "hole_density_of_states_mass_mₑ": 1.7, "effective_density_of_valence_states_at_300_K_per_cm3": 5.7e+19, "valence_top_at": "zone-boundary point k = (0, 1, 0)", "distance_to_the_next_valence_band_eV": 0.01}, "structure": {"cell": {"a": 4.371, "b": 14.121, "c": 12.807}, "sites": [["Ba", "4c", 0, 0.0897, 0.25], ["Ba", "8f", 0, 0.3762, 0.0351], ["H", "4a", 0, 0, 0], ["H", "8f", 0, 0.1911, 0.0648], ["H", "8f", 0, 0.4617, 0.6443], ["I", "4c", 0, 0.8138, 0.25]], "relaxed_in": "r²SCAN", "starting_structure": "a calculated one from the Alexandria database"}, "ground_state": {"method": "r²SCAN", "program": "dft", "energy_above_hull_meV_per_atom": 11, "magnetic_order": "none"}, "run_times": {"this_property": ["r²SCAN single point with band energies, 6 runs (18 atoms, 24 k-points): from 6 s (bands at 31 k-points) to 19 s (bands at 320 k-points) on 16 vCPUs (AMD EPYC), summing to 79 s.", "r²SCAN single point with band energies (18 atoms, 24 k-points, bands at 1 k-point): 11 s on 4 vCPUs (AMD EPYC).", "BoltzTraP2, band interpolation and Boltzmann transport (18 atoms, 4 bands, 527 irreducible k-points): 16 s on 4 vCPUs (AMD EPYC).", "Together these used 23 vCPU-minutes."]}}